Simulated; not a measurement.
{"formula": "V3Ru3Si2", "space_group": "R3m", "property": "electric field gradients and quadrupole couplings", "method": {"name": "r²SCAN", "program": "dft", "known_error": "In our tests on 74 crystals, none a known magnet or with a U, 83 quadrupole couplings lay typically 10% from the measured ones, but small ones can be far off, and in four salts with nearly degenerate d orbitals Fe's Mössbauer splittings were mostly 1.6 to 3 times too large."}, "notes": ["The gradients are for atoms at rest. Vzz is the tensor's principal value of largest size. A coupling is the size of eQVzz/h, for the isotope's tabulated quadrupole moment Q (Stone, IAEA, INDC(NDS)-0833, 2021). A site's number counts its element's sites in the structure's order.", "The gradients are those of the magnetic state, whose order, uneven filling of the orbitals or slight distortion can give a site a gradient or an asymmetry that the structure's symmetry forbids. Where it makes a site's atoms differ, the largest is given. An NQR line leaves out the hyperfine field of that order, which would split it.", "The remaining notes are on the crystal's structure and ground state.", "r²SCAN can give a metal moments that are too large, or that the real one lacks, and can choose the wrong order."], "structure": {"cell": {"a": 4.167, "c": 20.428}, "sites": [["V", "3a", 0, 0, 0], ["V", "3a", 0, 0, 0.1209], ["V", "3a", 0, 0, 0.4968], ["Ru", "3a", 0, 0, 0.3712], ["Ru", "3a", 0, 0, 0.6222], ["Ru", "3a", 0, 0, 0.8718], ["Si", "3a", 0, 0, 0.2464], ["Si", "3a", 0, 0, 0.7472]], "relaxed_in": "r²SCAN", "starting_structure": "a calculated one from the Alexandria database"}, "values": {"sites": {"V1": {"Vzz_1e21_V_per_m2": -0.19, "asymmetry": 0.0, "Vzz_axis": "along c (along its bonds to Ru and V)", "isotope": "51V", "quadrupole_coupling_size_MHz": 0.239, "highest_NQR_line_MHz": 0.051}, "V2": {"Vzz_1e21_V_per_m2": -0.44, "asymmetry": 0.0, "Vzz_axis": "along c (along its bonds to Si and V)", "isotope": "51V", "quadrupole_coupling_size_MHz": 0.556, "highest_NQR_line_MHz": 0.119}, "V3": {"Vzz_1e21_V_per_m2": 0.21, "asymmetry": 0.0, "Vzz_axis": "along c (towards a neighbouring Ru)", "isotope": "51V", "quadrupole_coupling_size_MHz": 0.26, "highest_NQR_line_MHz": 0.056}, "Ru1": {"Vzz_1e21_V_per_m2": -0.06, "asymmetry": 0.0, "isotope": "101Ru", "quadrupole_coupling_size_MHz": 0.683, "highest_NQR_line_MHz": 0.205}, "Ru2": {"Vzz_1e21_V_per_m2": -0.89, "asymmetry": 0.0, "isotope": "101Ru", "quadrupole_coupling_size_MHz": 9.94, "highest_NQR_line_MHz": 2.98}, "Ru3": {"Vzz_1e21_V_per_m2": -0.42, "asymmetry": 0.0, "isotope": "101Ru", "quadrupole_coupling_size_MHz": 4.69, "highest_NQR_line_MHz": 1.41}, "Si1": {"Vzz_1e21_V_per_m2": 0.15, "asymmetry": 0.0}, "Si2": {"Vzz_1e21_V_per_m2": -0.18, "asymmetry": 0.0}}}, "ground_state": {"method": "r²SCAN", "program": "dft", "energy_above_hull_meV_per_atom": 14, "magnetic_order": "ferrimagnetic"}, "notes_on_the_results": {"notes": ["By Löwdin's projections, V1's d orbitals hold 3.82 electrons, and dxy + dx²−y² − (dxz + dyz)/2 − dz² is −0.16, with z along the axis of Vzz; V2's d orbitals hold 4.15 electrons, and dxy + dx²−y² − (dxz + dyz)/2 − dz² is −0.02, with z along the axis of Vzz; V3's d orbitals hold 3.85 electrons, and dxy + dx²−y² − (dxz + dyz)/2 − dz² is +0.09, with z along the axis of Vzz. These counts move charge from anions to cations, so they compare only between sites with like neighbours, and to about 0.03 electron. A positive imbalance makes Vzz more positive, but uneven p orbitals, which aren't counted, often outweigh it.", "At Ru1, Ru2, Ru3, Si1 and Si2, a coarser mesh of k-points may change the gradient by up to a quarter, or by 0.04 × 10²¹ V/m² where it is small."]}, "run_times": {"this_property": ["r²SCAN single point with electric field gradients, 2 runs (8 atoms, spin-polarised): 65 s (2,048 k-points) and 2.0 min (4,000 k-points) on 16 vCPUs (AMD EPYC).", "r²SCAN single point (8 atoms, 864 k-points, spin-polarised): 2.8 min on 4 vCPUs (AMD EPYC).", "Together these used 60 vCPU-minutes."]}}